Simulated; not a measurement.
{"series": "A film of polar (Pca2₁) Hf₀.₅Zr₀.₅O₂ (001), 8 cation planes thick, at the polar bulk's lattice, between two like electrodes, with 1/6 O removed for each outermost cation at the top face", "what_changes": "both electrodes", "about": "These values are gathered from the members' own records, and the series may have further members that aren't given here. A pair of members is compared in the methods that have both. The methods disagree on it if two put it in opposite orders, each by more than any stated margin, and it's otherwise too close to tell if one is within that margin. Signs are counted likewise. A percentage is null where the mean size is within the margin. Agreement between methods doesn't show that they're right.", "quantities": [{"quantity": "the electron barrier at the top electrode, with the polarisation pointing towards it, with HSE06's band edges, in eV", "methods_and_checks": ["Each is a shorted, periodic stack at 0 K, relaxed in r²SCAN+rVV10 in VASP from one domain, with interfaces that the learned potential PET-MAD proposed. The other methods are single points on that structure. The electrodes are strained onto the film, by amounts and in cells that can differ between members. An alloy is one ordered arrangement. A stack with an electrode of pure Fe, Co or Ni has collinear spin, and any other has no spin, even if it's magnetic. A barrier is the distance from the Fermi level to the film's band edge, extrapolated to its outermost cations along the straight line of the electrostatic potential at its middle's atoms, whose slope is the field. In a polar (001) fluorite that line is fitted with a tail from each face, which falls to 31% a plane, so its field is the one that the middle would have without the faces' distortions. The values with HSE06's edges are r²SCAN+rVV10's, moved by HSE06's shift of the edge in the film's bulk, so for one bulk their changes are r²SCAN+rVV10's own. These ideal interfaces miss our marks against measured ones, which are rough, oxidised and full of defects. Our 52 barriers with HSE06's edges are a mean of 0.6 eV (28%) off, counting three that we couldn't calculate as wholly wrong, and their changes between electrodes 0.47 eV (94%), with 71% of signs right. In GaN the Fermi level always came out too near the valence band, by up to 1.2 eV. In our own tests, HSE06 in the whole stack differed from its edges alone by a mean of 0.15 eV, and by up to 0.7 (25%). An electrode twice as thick moved two stacks' barriers by up to 0.07 eV (3%), and Quantum ESPRESSO matched VASP's PBEsol barriers to a mean of 0.01 eV (under 1%). Faces of nearly the same energy can have very different barriers, and the search can miss a lower one. Between HfO₂, Hf₀.₅Zr₀.₅O₂ and ZrO₂ on one electrode, beyond the usual shift between those films, 30% of the barriers differed by over 0.25 eV (14% of their mean), and the worst by 2.5 eV, which can reverse the change on switching. So such a difference may come from the face that was found, and not from the film or electrode."], "members": [{"member": "Mo(110)", "note": "Its cell has 79 Å², with an electrode strained by up to 3%. The film is reconstructed at the face that the polarisation points towards, which can move a barrier by several tenths of an eV.", "HSE06's edges on r²SCAN+rVV10's line-up": 2.05}, {"member": "Ti-ended TiN(111)", "note": "Its cell has 79 Å², with an electrode strained by up to 1%. The film is reconstructed at the face that the polarisation points towards, which can move a barrier by several tenths of an eV. It has doubts on spin, carriers that may spill into the film in r²SCAN+rVV10 and a barrier that electrons in the film probably pin.", "HSE06's edges on r²SCAN+rVV10's line-up": 0.73}, {"member": "W(110)", "note": "Its cell has 79 Å², with an electrode strained by up to 2%.", "HSE06's edges on r²SCAN+rVV10's line-up": 2.3}]}, {"quantity": "the electron barrier at the top electrode, with the polarisation pointing towards it, in eV", "methods_and_checks": ["Each is a shorted, periodic stack at 0 K, relaxed in r²SCAN+rVV10 in VASP from one domain, with interfaces that the learned potential PET-MAD proposed. The other methods are single points on that structure. The electrodes are strained onto the film, by amounts and in cells that can differ between members. An alloy is one ordered arrangement. A stack with an electrode of pure Fe, Co or Ni has collinear spin, and any other has no spin, even if it's magnetic. A barrier is the distance from the Fermi level to the film's band edge, extrapolated to its outermost cations along the straight line of the electrostatic potential at its middle's atoms, whose slope is the field. In a polar (001) fluorite that line is fitted with a tail from each face, which falls to 31% a plane, so its field is the one that the middle would have without the faces' distortions. These ideal interfaces miss our marks against measured ones, which are rough, oxidised and full of defects. Our 52 barriers with HSE06's edges are a mean of 0.6 eV (28%) off, counting three that we couldn't calculate as wholly wrong, and their changes between electrodes 0.47 eV (94%), with 71% of signs right. In GaN the Fermi level always came out too near the valence band, by up to 1.2 eV. In our own tests, HSE06 in the whole stack differed from its edges alone by a mean of 0.15 eV, and by up to 0.7 (25%). An electrode twice as thick moved two stacks' barriers by up to 0.07 eV (3%), and Quantum ESPRESSO matched VASP's PBEsol barriers to a mean of 0.01 eV (under 1%). Faces of nearly the same energy can have very different barriers, and the search can miss a lower one. Between HfO₂, Hf₀.₅Zr₀.₅O₂ and ZrO₂ on one electrode, beyond the usual shift between those films, 30% of the barriers differed by over 0.25 eV (14% of their mean), and the worst by 2.5 eV, which can reverse the change on switching. So such a difference may come from the face that was found, and not from the film or electrode."], "members": [{"member": "Mo(110)", "note": "Its cell has 79 Å², with an electrode strained by up to 3%. The film is reconstructed at the face that the polarisation points towards, which can move a barrier by several tenths of an eV.", "r²SCAN+rVV10": 1.63, "PBEsol": 1.38, "LDA": 1.33, "RPBE": 1.45, "TASK": 1.94}, {"member": "Ti-ended TiN(111)", "note": "Its cell has 79 Å², with an electrode strained by up to 1%. The film is reconstructed at the face that the polarisation points towards, which can move a barrier by several tenths of an eV. It has doubts on spin, carriers that may spill into the film in r²SCAN+rVV10 and a barrier that electrons in the film probably pin.", "r²SCAN+rVV10": 0.3, "PBEsol": 0.29, "LDA": 0.28, "RPBE": 0.27, "TASK": 0.32}, {"member": "W(110)", "note": "Its cell has 79 Å², with an electrode strained by up to 2%.", "r²SCAN+rVV10": 1.88, "PBEsol": 1.6, "LDA": 1.53, "RPBE": 1.68, "TASK": 2.23}], "agreement": {"margin": 0.05, "all methods": {"on_each_member's_sign": {"agree": 3, "disagree": 0}, "on_each_pair's_order": {"agree": 3, "disagree": 0}}, "PBEsol against r²SCAN+rVV10": {"on_each_member's_sign": {"agree": 3, "disagree": 0}, "on_each_pair's_order": {"agree": 3, "disagree": 0}, "mean_difference": -0.18, "mean_absolute_difference_as_percent_of_the_mean_size": 14.2, "mean_absolute_difference_in_changes_between_members_as_percent_of_their_mean_size": 17.1}, "LDA against r²SCAN+rVV10": {"on_each_member's_sign": {"agree": 3, "disagree": 0}, "on_each_pair's_order": {"agree": 3, "disagree": 0}, "mean_difference": -0.223, "mean_absolute_difference_as_percent_of_the_mean_size": 17.6, "mean_absolute_difference_in_changes_between_members_as_percent_of_their_mean_size": 20.9}, "RPBE against r²SCAN+rVV10": {"on_each_member's_sign": {"agree": 3, "disagree": 0}, "on_each_pair's_order": {"agree": 3, "disagree": 0}, "mean_difference": -0.137, "mean_absolute_difference_as_percent_of_the_mean_size": 10.8, "mean_absolute_difference_in_changes_between_members_as_percent_of_their_mean_size": 10.8}, "TASK against r²SCAN+rVV10": {"on_each_member's_sign": {"agree": 3, "disagree": 0}, "on_each_pair's_order": {"agree": 3, "disagree": 0}, "mean_difference": 0.227, "mean_absolute_difference_as_percent_of_the_mean_size": 17.8, "mean_absolute_difference_in_changes_between_members_as_percent_of_their_mean_size": 20.9}}}, {"quantity": "the electron barrier at the top electrode, with the polarisation pointing away from it, with HSE06's band edges, in eV", "methods_and_checks": ["Each is a shorted, periodic stack at 0 K, relaxed in r²SCAN+rVV10 in VASP from one domain, with interfaces that the learned potential PET-MAD proposed. The other methods are single points on that structure. The electrodes are strained onto the film, by amounts and in cells that can differ between members. An alloy is one ordered arrangement. A stack with an electrode of pure Fe, Co or Ni has collinear spin, and any other has no spin, even if it's magnetic. A barrier is the distance from the Fermi level to the film's band edge, extrapolated to its outermost cations along the straight line of the electrostatic potential at its middle's atoms, whose slope is the field. In a polar (001) fluorite that line is fitted with a tail from each face, which falls to 31% a plane, so its field is the one that the middle would have without the faces' distortions. The values with HSE06's edges are r²SCAN+rVV10's, moved by HSE06's shift of the edge in the film's bulk, so for one bulk their changes are r²SCAN+rVV10's own. These ideal interfaces miss our marks against measured ones, which are rough, oxidised and full of defects. Our 52 barriers with HSE06's edges are a mean of 0.6 eV (28%) off, counting three that we couldn't calculate as wholly wrong, and their changes between electrodes 0.47 eV (94%), with 71% of signs right. In GaN the Fermi level always came out too near the valence band, by up to 1.2 eV. In our own tests, HSE06 in the whole stack differed from its edges alone by a mean of 0.15 eV, and by up to 0.7 (25%). An electrode twice as thick moved two stacks' barriers by up to 0.07 eV (3%), and Quantum ESPRESSO matched VASP's PBEsol barriers to a mean of 0.01 eV (under 1%). Faces of nearly the same energy can have very different barriers, and the search can miss a lower one. Between HfO₂, Hf₀.₅Zr₀.₅O₂ and ZrO₂ on one electrode, beyond the usual shift between those films, 30% of the barriers differed by over 0.25 eV (14% of their mean), and the worst by 2.5 eV, which can reverse the change on switching. So such a difference may come from the face that was found, and not from the film or electrode."], "members": [{"member": "Mo(110)", "note": "Its cell has 79 Å², with an electrode strained by up to 3%. The film is reconstructed at the face that the polarisation points towards, which can move a barrier by several tenths of an eV.", "HSE06's edges on r²SCAN+rVV10's line-up": 2.06}, {"member": "Ti-ended TiN(111)", "note": "Its cell has 79 Å², with an electrode strained by up to 1%. The film is reconstructed at the face that the polarisation points towards, which can move a barrier by several tenths of an eV. It has doubts on spin, carriers that may spill into the film in r²SCAN+rVV10 and a barrier that electrons in the film probably pin.", "HSE06's edges on r²SCAN+rVV10's line-up": 1.32}, {"member": "W(110)", "note": "Its cell has 79 Å², with an electrode strained by up to 2%.", "HSE06's edges on r²SCAN+rVV10's line-up": 1.92}]}, {"quantity": "the electron barrier at the top electrode, with the polarisation pointing away from it, in eV", "methods_and_checks": ["Each is a shorted, periodic stack at 0 K, relaxed in r²SCAN+rVV10 in VASP from one domain, with interfaces that the learned potential PET-MAD proposed. The other methods are single points on that structure. The electrodes are strained onto the film, by amounts and in cells that can differ between members. An alloy is one ordered arrangement. A stack with an electrode of pure Fe, Co or Ni has collinear spin, and any other has no spin, even if it's magnetic. A barrier is the distance from the Fermi level to the film's band edge, extrapolated to its outermost cations along the straight line of the electrostatic potential at its middle's atoms, whose slope is the field. In a polar (001) fluorite that line is fitted with a tail from each face, which falls to 31% a plane, so its field is the one that the middle would have without the faces' distortions. These ideal interfaces miss our marks against measured ones, which are rough, oxidised and full of defects. Our 52 barriers with HSE06's edges are a mean of 0.6 eV (28%) off, counting three that we couldn't calculate as wholly wrong, and their changes between electrodes 0.47 eV (94%), with 71% of signs right. In GaN the Fermi level always came out too near the valence band, by up to 1.2 eV. In our own tests, HSE06 in the whole stack differed from its edges alone by a mean of 0.15 eV, and by up to 0.7 (25%). An electrode twice as thick moved two stacks' barriers by up to 0.07 eV (3%), and Quantum ESPRESSO matched VASP's PBEsol barriers to a mean of 0.01 eV (under 1%). Faces of nearly the same energy can have very different barriers, and the search can miss a lower one. Between HfO₂, Hf₀.₅Zr₀.₅O₂ and ZrO₂ on one electrode, beyond the usual shift between those films, 30% of the barriers differed by over 0.25 eV (14% of their mean), and the worst by 2.5 eV, which can reverse the change on switching. So such a difference may come from the face that was found, and not from the film or electrode."], "members": [{"member": "Mo(110)", "note": "Its cell has 79 Å², with an electrode strained by up to 3%. The film is reconstructed at the face that the polarisation points towards, which can move a barrier by several tenths of an eV.", "r²SCAN+rVV10": 1.64, "PBEsol": 1.39, "LDA": 1.33, "RPBE": 1.45, "TASK": 1.95}, {"member": "Ti-ended TiN(111)", "note": "Its cell has 79 Å², with an electrode strained by up to 1%. The film is reconstructed at the face that the polarisation points towards, which can move a barrier by several tenths of an eV. It has doubts on spin, carriers that may spill into the film in r²SCAN+rVV10 and a barrier that electrons in the film probably pin.", "r²SCAN+rVV10": 0.9, "PBEsol": 0.75, "LDA": 0.72, "RPBE": 0.79, "TASK": 1.1}, {"member": "W(110)", "note": "Its cell has 79 Å², with an electrode strained by up to 2%.", "r²SCAN+rVV10": 1.5, "PBEsol": 1.25, "LDA": 1.2, "RPBE": 1.32, "TASK": 1.81}], "agreement": {"margin": 0.05, "all methods": {"on_each_member's_sign": {"agree": 3, "disagree": 0}, "on_each_pair's_order": {"agree": 3, "disagree": 0}}, "PBEsol against r²SCAN+rVV10": {"on_each_member's_sign": {"agree": 3, "disagree": 0}, "on_each_pair's_order": {"agree": 3, "disagree": 0}, "mean_difference": -0.217, "mean_absolute_difference_as_percent_of_the_mean_size": 16.1, "mean_absolute_difference_in_changes_between_members_as_percent_of_their_mean_size": 13.5}, "LDA against r²SCAN+rVV10": {"on_each_member's_sign": {"agree": 3, "disagree": 0}, "on_each_pair's_order": {"agree": 3, "disagree": 0}, "mean_difference": -0.263, "mean_absolute_difference_as_percent_of_the_mean_size": 19.6, "mean_absolute_difference_in_changes_between_members_as_percent_of_their_mean_size": 17.6}, "RPBE against r²SCAN+rVV10": {"on_each_member's_sign": {"agree": 3, "disagree": 0}, "on_each_pair's_order": {"agree": 3, "disagree": 0}, "mean_difference": -0.16, "mean_absolute_difference_as_percent_of_the_mean_size": 11.9, "mean_absolute_difference_in_changes_between_members_as_percent_of_their_mean_size": 10.8}, "TASK against r²SCAN+rVV10": {"on_each_member's_sign": {"agree": 3, "disagree": 0}, "on_each_pair's_order": {"agree": 3, "disagree": 0}, "mean_difference": 0.273, "mean_absolute_difference_as_percent_of_the_mean_size": 20.3, "mean_absolute_difference_in_changes_between_members_as_percent_of_their_mean_size": 14.9}}}, {"quantity": "the upward polarisation in the film's middle, as a share of the bulk's at the same strain, after relaxing from the upward state", "methods_and_checks": ["Each is a shorted, periodic stack at 0 K, relaxed in r²SCAN+rVV10 in VASP from one domain, with interfaces that the learned potential PET-MAD proposed. The other methods are single points on that structure. The electrodes are strained onto the film, by amounts and in cells that can differ between members. An alloy is one ordered arrangement. A stack with an electrode of pure Fe, Co or Ni has collinear spin, and any other has no spin, even if it's magnetic. The barriers' changes on switching also miss our mark. Eight are a mean of 0.7 eV (130%) from measured ones, which is worse than guessing no change. SrRuO₃'s screening length on BaTiO₃ is 2.1 and 3.4 times two measured ones. An electrode twice as thick moved two stacks' changes by 0.05 eV (14 and 10%). Faces of nearly the same energy can have very different barriers, and the search can miss a lower one. Between HfO₂, Hf₀.₅Zr₀.₅O₂ and ZrO₂ on one electrode, beyond the usual shift between those films, 30% of the barriers differed by over 0.25 eV (14% of their mean), and the worst by 2.5 eV, which can reverse the change on switching. So such a difference may come from the face that was found, and not from the film or electrode."], "members": [{"member": "Mo(110)", "note": "Its cell has 79 Å², with an electrode strained by up to 3%. The film is reconstructed at the face that the polarisation points towards, which can move a barrier by several tenths of an eV.", "r²SCAN+rVV10": 0.99}, {"member": "Ti-ended TiN(111)", "note": "Its cell has 79 Å², with an electrode strained by up to 1%. The film is reconstructed at the face that the polarisation points towards, which can move a barrier by several tenths of an eV. It has doubts on spin, carriers that may spill into the film in r²SCAN+rVV10 and a barrier that electrons in the film probably pin.", "r²SCAN+rVV10": 0.89}, {"member": "W(110)", "note": "Its cell has 79 Å², with an electrode strained by up to 2%.", "r²SCAN+rVV10": 1.05}]}, {"quantity": "the downward polarisation in the film's middle, as a share of the bulk's at the same strain, after relaxing from the downward state", "methods_and_checks": ["Each is a shorted, periodic stack at 0 K, relaxed in r²SCAN+rVV10 in VASP from one domain, with interfaces that the learned potential PET-MAD proposed. The other methods are single points on that structure. The electrodes are strained onto the film, by amounts and in cells that can differ between members. An alloy is one ordered arrangement. A stack with an electrode of pure Fe, Co or Ni has collinear spin, and any other has no spin, even if it's magnetic. The barriers' changes on switching also miss our mark. Eight are a mean of 0.7 eV (130%) from measured ones, which is worse than guessing no change. SrRuO₃'s screening length on BaTiO₃ is 2.1 and 3.4 times two measured ones. An electrode twice as thick moved two stacks' changes by 0.05 eV (14 and 10%). Faces of nearly the same energy can have very different barriers, and the search can miss a lower one. Between HfO₂, Hf₀.₅Zr₀.₅O₂ and ZrO₂ on one electrode, beyond the usual shift between those films, 30% of the barriers differed by over 0.25 eV (14% of their mean), and the worst by 2.5 eV, which can reverse the change on switching. So such a difference may come from the face that was found, and not from the film or electrode."], "members": [{"member": "Mo(110)", "note": "Its cell has 79 Å², with an electrode strained by up to 3%. The film is reconstructed at the face that the polarisation points towards, which can move a barrier by several tenths of an eV.", "r²SCAN+rVV10": 0.97}, {"member": "Ti-ended TiN(111)", "note": "Its cell has 79 Å², with an electrode strained by up to 1%. The film is reconstructed at the face that the polarisation points towards, which can move a barrier by several tenths of an eV. It has doubts on spin, carriers that may spill into the film in r²SCAN+rVV10 and a barrier that electrons in the film probably pin.", "r²SCAN+rVV10": 0.92}, {"member": "W(110)", "note": "Its cell has 79 Å², with an electrode strained by up to 2%.", "r²SCAN+rVV10": 1.08}]}, {"quantity": "the top electrode's electron barrier with the polarisation pointing away from it, less that with it pointing towards it, in eV", "methods_and_checks": ["Each is a shorted, periodic stack at 0 K, relaxed in r²SCAN+rVV10 in VASP from one domain, with interfaces that the learned potential PET-MAD proposed. The other methods are single points on that structure. The electrodes are strained onto the film, by amounts and in cells that can differ between members. An alloy is one ordered arrangement. A stack with an electrode of pure Fe, Co or Ni has collinear spin, and any other has no spin, even if it's magnetic. A barrier is the distance from the Fermi level to the film's band edge, extrapolated to its outermost cations along the straight line of the electrostatic potential at its middle's atoms, whose slope is the field. In a polar (001) fluorite that line is fitted with a tail from each face, which falls to 31% a plane, so its field is the one that the middle would have without the faces' distortions. A cubic electrode on a perovskite starts from one registry in both polarities, and otherwise each polarity has its own lowest interfaces. A change in their bonding can outweigh the imperfect screening, and reverse the sign. The barriers' changes on switching also miss our mark. Eight are a mean of 0.7 eV (130%) from measured ones, which is worse than guessing no change. SrRuO₃'s screening length on BaTiO₃ is 2.1 and 3.4 times two measured ones. An electrode twice as thick moved two stacks' changes by 0.05 eV (14 and 10%). Faces of nearly the same energy can have very different barriers, and the search can miss a lower one. Between HfO₂, Hf₀.₅Zr₀.₅O₂ and ZrO₂ on one electrode, beyond the usual shift between those films, 30% of the barriers differed by over 0.25 eV (14% of their mean), and the worst by 2.5 eV, which can reverse the change on switching. So such a difference may come from the face that was found, and not from the film or electrode."]}, {"quantity": "the top electrode's effective screening length, in Å", "methods_and_checks": ["Each is a shorted, periodic stack at 0 K, relaxed in r²SCAN+rVV10 in VASP from one domain, with interfaces that the learned potential PET-MAD proposed. The other methods are single points on that structure. The electrodes are strained onto the film, by amounts and in cells that can differ between members. An alloy is one ordered arrangement. A stack with an electrode of pure Fe, Co or Ni has collinear spin, and any other has no spin, even if it's magnetic. A barrier is the distance from the Fermi level to the film's band edge, extrapolated to its outermost cations along the straight line of the electrostatic potential at its middle's atoms, whose slope is the field. In a polar (001) fluorite that line is fitted with a tail from each face, which falls to 31% a plane, so its field is the one that the middle would have without the faces' distortions. The effective screening length is ε₀ times the barrier's change on switching, over the displacement field's. A cubic electrode on a perovskite starts from one registry in both polarities, and otherwise each polarity has its own lowest interfaces. A change in their bonding can outweigh the imperfect screening, and reverse the sign. The barriers' changes on switching also miss our mark. Eight are a mean of 0.7 eV (130%) from measured ones, which is worse than guessing no change. SrRuO₃'s screening length on BaTiO₃ is 2.1 and 3.4 times two measured ones. An electrode twice as thick moved two stacks' changes by 0.05 eV (14 and 10%). Faces of nearly the same energy can have very different barriers, and the search can miss a lower one. Between HfO₂, Hf₀.₅Zr₀.₅O₂ and ZrO₂ on one electrode, beyond the usual shift between those films, 30% of the barriers differed by over 0.25 eV (14% of their mean), and the worst by 2.5 eV, which can reverse the change on switching. So such a difference may come from the face that was found, and not from the film or electrode."]}, {"quantity": "the built-in voltage, as the top's electron barrier less the bottom's at no displacement field, in V", "methods_and_checks": ["Each is a shorted, periodic stack at 0 K, relaxed in r²SCAN+rVV10 in VASP from one domain, with interfaces that the learned potential PET-MAD proposed. The other methods are single points on that structure. The electrodes are strained onto the film, by amounts and in cells that can differ between members. An alloy is one ordered arrangement. A stack with an electrode of pure Fe, Co or Ni has collinear spin, and any other has no spin, even if it's magnetic. A barrier is the distance from the Fermi level to the film's band edge, extrapolated to its outermost cations along the straight line of the electrostatic potential at its middle's atoms, whose slope is the field. In a polar (001) fluorite that line is fitted with a tail from each face, which falls to 31% a plane, so its field is the one that the middle would have without the faces' distortions. The four built-in voltages that we checked against measurements were a mean of 1.3 V (about 190%) off, and two had the wrong sign. Faces of nearly the same energy can have very different barriers, and the search can miss a lower one. Between HfO₂, Hf₀.₅Zr₀.₅O₂ and ZrO₂ on one electrode, beyond the usual shift between those films, 30% of the barriers differed by over 0.25 eV (14% of their mean), and the worst by 2.5 eV, which can reverse the change on switching. So such a difference may come from the face that was found, and not from the film or electrode."]}, {"quantity": "the energy polarised upwards less downwards, in J/m²", "methods_and_checks": ["Each is a shorted, periodic stack at 0 K, relaxed in r²SCAN+rVV10 in VASP from one domain, with interfaces that the learned potential PET-MAD proposed. The other methods are single points on that structure. The electrodes are strained onto the film, by amounts and in cells that can differ between members. An alloy is one ordered arrangement. A stack with an electrode of pure Fe, Co or Ni has collinear spin, and any other has no spin, even if it's magnetic. These energies have no measured values to be checked against. Faces of nearly the same energy can have very different barriers, and the search can miss a lower one. Between HfO₂, Hf₀.₅Zr₀.₅O₂ and ZrO₂ on one electrode, beyond the usual shift between those films, 30% of the barriers differed by over 0.25 eV (14% of their mean), and the worst by 2.5 eV, which can reverse the change on switching. So such a difference may come from the face that was found, and not from the film or electrode."]}, {"quantity": "the energy of the change, with the film polarised upwards, in eV for each atom or OH added, removed or replaced, against the gases' molecules", "methods_and_checks": ["Each is a shorted, periodic stack at 0 K, relaxed in r²SCAN+rVV10 in VASP from one domain, with interfaces that the learned potential PET-MAD proposed. The other methods are single points on that structure. The electrodes are strained onto the film, by amounts and in cells that can differ between members. An alloy is one ordered arrangement. A stack with an electrode of pure Fe, Co or Ni has collinear spin, and any other has no spin, even if it's magnetic. These energies have no measured values to be checked against. Faces of nearly the same energy can have very different barriers, and the search can miss a lower one. Between HfO₂, Hf₀.₅Zr₀.₅O₂ and ZrO₂ on one electrode, beyond the usual shift between those films, 30% of the barriers differed by over 0.25 eV (14% of their mean), and the worst by 2.5 eV, which can reverse the change on switching. So such a difference may come from the face that was found, and not from the film or electrode."]}, {"quantity": "the energy of the change, with the film polarised downwards, in eV for each atom or OH added, removed or replaced, against the gases' molecules", "methods_and_checks": ["Each is a shorted, periodic stack at 0 K, relaxed in r²SCAN+rVV10 in VASP from one domain, with interfaces that the learned potential PET-MAD proposed. The other methods are single points on that structure. The electrodes are strained onto the film, by amounts and in cells that can differ between members. An alloy is one ordered arrangement. A stack with an electrode of pure Fe, Co or Ni has collinear spin, and any other has no spin, even if it's magnetic. These energies have no measured values to be checked against. Faces of nearly the same energy can have very different barriers, and the search can miss a lower one. Between HfO₂, Hf₀.₅Zr₀.₅O₂ and ZrO₂ on one electrode, beyond the usual shift between those films, 30% of the barriers differed by over 0.25 eV (14% of their mean), and the worst by 2.5 eV, which can reverse the change on switching. So such a difference may come from the face that was found, and not from the film or electrode."], "members": [{"member": "Mo(110)", "note": "Its cell has 79 Å², with an electrode strained by up to 3%. The film is reconstructed at the face that the polarisation points towards, which can move a barrier by several tenths of an eV.", "r²SCAN+rVV10": 4.5, "PBEsol": 4.22, "LDA": 4.69, "RPBE": 3.61}, {"member": "Ti-ended TiN(111)", "note": "Its cell has 79 Å², with an electrode strained by up to 1%. The film is reconstructed at the face that the polarisation points towards, which can move a barrier by several tenths of an eV. It has doubts on spin, carriers that may spill into the film in r²SCAN+rVV10 and a barrier that electrons in the film probably pin.", "r²SCAN+rVV10": 6.0, "PBEsol": 5.53, "LDA": 6.02, "RPBE": 4.98}, {"member": "W(110)", "note": "Its cell has 79 Å², with an electrode strained by up to 2%.", "r²SCAN+rVV10": 4.4, "PBEsol": 4.11, "LDA": 4.59, "RPBE": 3.52}], "agreement": {"margin": 0.05, "all methods": {"on_each_member's_sign": {"agree": 3, "disagree": 0}, "on_each_pair's_order": {"agree": 3, "disagree": 0}}, "PBEsol against r²SCAN+rVV10": {"on_each_member's_sign": {"agree": 3, "disagree": 0}, "on_each_pair's_order": {"agree": 3, "disagree": 0}, "mean_difference": -0.347, "mean_absolute_difference_as_percent_of_the_mean_size": 7.0, "mean_absolute_difference_in_changes_between_members_as_percent_of_their_mean_size": 11.9}, "LDA against r²SCAN+rVV10": {"on_each_member's_sign": {"agree": 3, "disagree": 0}, "on_each_pair's_order": {"agree": 3, "disagree": 0}, "mean_difference": 0.133, "mean_absolute_difference_as_percent_of_the_mean_size": 2.7, "mean_absolute_difference_in_changes_between_members_as_percent_of_their_mean_size": 10.6}, "RPBE against r²SCAN+rVV10": {"on_each_member's_sign": {"agree": 3, "disagree": 0}, "on_each_pair's_order": {"agree": 3, "disagree": 0}, "mean_difference": -0.93, "mean_absolute_difference_as_percent_of_the_mean_size": 18.7, "mean_absolute_difference_in_changes_between_members_as_percent_of_their_mean_size": 8.7}}}]}